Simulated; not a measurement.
{"formula": "Sr6Ga5N", "space_group": "R-3c", "property": "electric field gradients and quadrupole couplings", "method": {"name": "r²SCAN", "program": "dft", "known_error": "In our tests on 74 crystals, 83 quadrupole couplings of various elements lay typically 10% from the measured ones, and within 25% four times in five, though small ones can be far off."}, "notes": ["The gradients are for atoms at rest. Vzz is the tensor's principal value of largest size. A coupling is the size of eQVzz/h, for the isotope's tabulated quadrupole moment Q (Stone, IAEA, INDC(NDS)-0833, 2021). A site's number counts its element's sites in the structure's order."], "caution": "Some of these results are doubtful; see the notes after them.", "structure": {"cell": {"a": 7.552, "c": 40.238}, "sites": [["Sr", "36f", 0.0127, 0.4454, 0.2027], ["Ga", "12c", 0, 0, 0.1953], ["Ga", "18e", 0.7931, 0, 0.25], ["N", "6b", 0, 0, 0]], "relaxed_in": "r²SCAN", "starting_structure": "a calculated one from the Materials Project"}, "values": {"sites": {"Sr": {"Vzz_1e21_V_per_m2": -5.64, "asymmetry": 0.46, "isotope": "87Sr", "quadrupole_coupling_size_MHz": 41.6, "highest_NQR_line_MHz": 6.81}, "Ga1": {"Vzz_1e21_V_per_m2": -4.32, "asymmetry": 0.0, "Vzz_axis": "along c", "isotope": "69Ga", "quadrupole_coupling_size_MHz": 17.9, "highest_NQR_line_MHz": 8.93}, "Ga2": {"Vzz_1e21_V_per_m2": 1.6, "asymmetry": 0.15, "Vzz_axis": "at 43° to its shortest bond (to Ga)", "isotope": "69Ga", "quadrupole_coupling_size_MHz": 6.63, "highest_NQR_line_MHz": 3.33}, "N": {"Vzz_1e21_V_per_m2": 0.56, "asymmetry": 0.0, "isotope": "14N", "quadrupole_coupling_size_MHz": 0.278, "highest_NQR_line_MHz": 0.209}}}, "ground_state": {"method": "r²SCAN", "program": "dft", "energy_above_hull_meV_per_atom": 0, "magnetic_order": "none"}, "notes_on_the_results": {"notes": ["By Löwdin's projections, Ga1's p orbital along the axis of Vzz holds 0.81 electrons, and the two across it 0.72 each on average; Ga2's p orbital along the axis of Vzz holds 0.72 electrons, and the two across it 0.78 each on average. These counts move charge from anions to cations, so they compare only between sites with like neighbours, and to about 0.03 electron. In our tests an imbalance of under 0.2 electron followed the gradient poorly.", "At Sr and N, a coarser mesh of k-points may change the gradient by up to a quarter, or by 0.04 × 10²¹ V/m² where it is small."]}, "run_times": {"this_property": ["r²SCAN single point with electric field gradients, 2 runs (24 atoms): 18 s (196 k-points) and 25 s (338 k-points) on 16 vCPUs (AMD EPYC).", "r²SCAN single point (24 atoms, 196 k-points): 27 s on 16 vCPUs (AMD EPYC).", "Together these used 19 vCPU-minutes."]}}